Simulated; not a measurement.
{"material": "amorphous SiO₂/largely crystalline HfO₂ with an oxide layer of 75% Sn and 25% Sc", "family": "dipole layers between amorphous silica and largely crystalline hafnia", "design": {"dopant": "Sc", "codopant": "Sn", "share": 75}, "added_cations_1e14_per_cm2": {"Sc": 1.81, "Sn": 5.44}, "method": "Learned potentials made this structure. NEP89 quenched the two films, and PET-MAD relaxed them, and then, with every mass set to 25 u, melted the middle of the stack at 5000 K, held it at 3200 K for 4.5 ps, cooled it to 1400 K in 9 ps and then to 100 K, and relaxed it. r²SCAN at 500 eV (PAW, Γ point, dipole correction) then relaxed it for up to 12 steps, towards 0.12 eV/Å. Atoms tagged 0 stayed where the potentials put them, and those tagged 2 moved as one body. The undoped stacks' and crystalline oxides' values were calculated beforehand in the DFT code, with the same PAW files. A threshold shift is the vacuum step of a blank, which is the same stack with a layer of HfO₂, less this stack's.", "check_against_measurements": "This method missed its check: for six elements, differences between mean shifts were 0.32 V off, where 0.25 was allowed and predicting no change gives 0.44. That supports a large change's direction, and not its size. The other quantities are unchecked. Measured with Sc alone, in other stacks: −0.05 V for a whole film of its oxide, with fixed charge taken out (Adachi et al., ECS Transactions 11(4), 157, 2007). No measured shift was compared for Sn.", "limits": "There is no silicon channel, gate metal or fixed charge, and the layer was put at the interface by hand. The potentials have no explicit long-range electrostatics. PET-MAD's energies favour large dipoles more than r²SCAN's do, so it probably exaggerates differences between layers. The slab's free faces can set its gap. The melt's height is fixed by an assumed volume for each oxide, which the added thickness mostly repeats.", "note": "This is one small glass. Its step scatters from glass to glass by 0.6 to 1.2 V, depending on the layer, so only the mean of many is a prediction. A state's shares are as the DFT code divides it among the atoms, and another division would give other shares.", "zero_of_the_shifts": "The blank only adds HfO₂ to HfO₂, which should shift nothing, yet its vacuum step lies 0.26 ± 0.05 V from that of the stack with no layer, for an unknown cause. So the zero of these shifts is unsure by about that much, and those from the blank were mostly more negative than the measured ones. This layer's mean shift is negative from the blank and positive from the stack with no layer, so the calculation doesn't show which way it moves a threshold.", "threshold_shift_of_all_cells_V": {"mean": -0.063, "standard_error": 0.071, "cells": 120, "mean_from_the_stack_with_no_layer": 0.221}, "r2SCAN": {"vacuum_step_hafnia_less_silica_eV": -1.983, "slab_gap_eV": 2.657, "highest_filled_state_shares": {"O": 0.95, "Si": 0.01, "Hf": 0.0, "Sn": 0.02, "Sc": 0.02}, "lowest_empty_state_shares": {"O": 0.56, "Si": 0.0, "Hf": 0.06, "Sn": 0.37, "Sc": 0.0}, "threshold_shift_V": 0.391, "largest_force_left_eV_per_angstrom": 0.107, "dopants": {"Sc": {"effective_coordination_number": 5.09, "oxygen_bond_angstrom": 2.079, "share_of_its_oxygens_on_Si": 0.11, "share_of_its_oxygens_on_Hf": 0.56}, "Sn": {"effective_coordination_number": 4.89, "oxygen_bond_angstrom": 2.025, "share_of_its_oxygens_on_Si": 0.28, "share_of_its_oxygens_on_Hf": 0.64}}, "Si_O_Si_bridges": 43, "oxygens_on_one_Si": 10, "O_O_bonds": 0}, "structure_from_the_learned_potentials": {"cell_angstrom": [10.5, 10.5, 29.0], "elements": "O O O Si O Si O Si O O O Si Si O Si O Si O O Si O O O Si Si O O O Si Si O Si O Si O Si O Si O Si O O Si O Si O O O O Si O O O O O O O O O O Si O Si O Si O O O O O Si O O O O O Hf O Hf Hf Hf Hf O O O O Hf O O Hf O O Hf O O Hf O O Hf O O O Hf O O O O Hf O Hf Hf O O O Hf O Hf O Hf O Hf O O Hf O O O O O O O O O O Hf Hf O Hf O Hf O O Hf O O O O O O O O Sn Sn O O Sn Sn Sc O Sc Sn O Sn O O O O", "tags": "00010110010111000001011011011100011010101001101101001010110000110101000111112111221121212222221222112111212122122211121211122221211211212212211211111111111111111111111", "positions_angstrom": [[5.747, 2.725, 7.533], [1.735, 3.892, 5.565], [0.318, 4.396, 7.711], [6.025, 3.425, 9.04], [6.294, 5.914, 7.394], [5.907, 3.45, 12.031], [1.916, 4.008, 9.787], [0.259, 4.372, 6.084], [9.318, 0.576, 5.303], [8.949, 6.362, 12.27], [5.131, 6.697, 5.298], [9.701, 9.714, 10.585], [0.751, 4.954, 9.168], [3.634, 6.345, 11.76], [8.843, 1.992, 5.963], [10.344, 5.91, 5.681], [7.461, 5.685, 8.496], [9.013, 8.357, 5.943], [1.593, 8.544, 7.667], [6.908, 8.108, 10.41], [6.5, 4.325, 5.342], [5.646, 8.868, 9.723], [0.678, 7.138, 14.383], [5.953, 2.95, 5.944], [1.538, 8.039, 9.189], [6.633, 7.662, 11.954], [3.918, 0.04, 8.53], [9.969, 5.022, 10.175], [10.081, 5.22, 11.795], [4.242, 8.949, 8.902], [9.634, 3.344, 5.473], [9.035, 6.769, 6.145], [1.346, 0.962, 8.336], [9.803, 3.172, 13.991], [4.3, 3.597, 12.062], [6.416, 5.857, 5.764], [0.311, 8.678, 10.008], [2.049, 9.017, 6.184], [9.967, 9.747, 14.612], [10.226, 0.905, 8.366], [7.186, 6.66, 9.738], [4.352, 7.884, 7.636], [3.193, 3.701, 6.293], [1.414, 6.438, 9.104], [7.334, 6.372, 12.652], [0.735, 9.336, 5.327], [2.981, 8.461, 9.816], [6.257, 2.769, 10.55], [9.304, 1.963, 7.532], [6.993, 2.488, 14.764], [8.743, 6.346, 7.718], [9.842, 10.011, 7.64], [9.629, 3.855, 12.532], [4.4, 3.028, 5.38], [8.219, 9.069, 10.412], [3.531, 5.275, 6.774], [4.832, 4.494, 9.272], [5.99, 3.049, 15.903], [7.236, 1.981, 5.628], [2.794, 10.474, 6.292], [9.833, 9.723, 6.039], [7.792, 6.409, 5.19], [0.211, 0.126, 13.484], [8.374, 3.371, 14.761], [3.943, 6.858, 6.4], [9.741, 0.687, 9.884], [7.516, 4.09, 8.812], [1.063, 5.625, 12.196], [2.828, 7.73, 5.587], [3.059, 2.506, 7.415], [2.815, 0.906, 7.645], [6.375, 2.514, 13.256], [5.632, 2.532, 20.16], [2.481, 8.843, 16.42], [3.886, 2.646, 18.121], [3.877, 7.681, 18.265], [0.401, 5.472, 23.38], [4.884, 0.069, 15.119], [0.424, 6.548, 19.665], [0.358, 1.171, 19.675], [2.152, 8.136, 22.275], [7.4, 5.473, 23.38], [0.375, 2.65, 18.196], [3.743, 7.832, 14.286], [7.401, 6.725, 21.796], [3.945, 10.247, 18.227], [9.15, 8.136, 22.278], [5.679, 5.252, 19.489], [7.398, 4.001, 21.992], [5.647, 2.885, 22.282], [0.399, 9.251, 21.992], [9.148, 4.325, 23.807], [7.401, 0.22, 23.386], [7.398, 1.474, 21.804], [9.273, 6.353, 15.986], [0.4, 0.22, 23.386], [5.655, 9.573, 23.808], [2.15, 4.323, 23.81], [3.213, 9.627, 14.795], [3.633, 5.124, 17.893], [7.403, 9.254, 21.989], [2.092, 7.875, 20.102], [7.394, 6.309, 19.745], [9.229, 5.313, 19.814], [5.645, 1.517, 23.758], [9.01, 0.08, 19.745], [2.148, 6.765, 23.748], [9.162, 9.101, 18.373], [5.65, 6.768, 23.75], [3.899, 5.472, 23.378], [7.258, 6.725, 16.436], [3.896, 3.999, 21.99], [9.148, 9.572, 23.81], [9.152, 1.515, 23.758], [2.1, 9.162, 18.406], [9.191, 7.889, 20.11], [5.528, 9.033, 18.61], [2.147, 1.513, 23.761], [5.589, 3.98, 17.614], [5.647, 4.327, 23.804], [3.951, 1.261, 19.675], [5.642, 7.733, 20.18], [2.153, 2.592, 20.131], [2.148, 2.882, 22.285], [0.4, 6.724, 21.795], [3.9, 6.725, 21.795], [2.152, 9.57, 23.805], [7.127, 10.308, 17.906], [9.152, 6.766, 23.752], [7.44, 2.691, 18.185], [2.12, 0.134, 19.872], [0.4, 1.472, 21.803], [0.35, 10.293, 18.094], [5.698, 8.309, 16.504], [9.148, 2.885, 22.284], [3.901, 6.301, 19.7], [3.897, 1.474, 21.803], [5.653, 8.136, 22.276], [7.471, 6.921, 14.233], [3.902, 0.22, 23.386], [3.904, 9.252, 21.992], [9.143, 2.576, 20.156], [7.281, 1.303, 19.675], [0.4, 4.0, 21.993], [2.08, 5.316, 19.927], [5.684, 0.016, 20.008], [10.104, 9.996, 12.112], [0.33, 7.82, 18.117], [1.817, 10.437, 13.623], [0.561, 5.106, 17.783], [7.578, 0.998, 15.051], [0.644, 5.618, 15.794], [2.163, 3.819, 18.492], [8.245, 8.705, 16.144], [5.563, 5.675, 16.36], [9.368, 7.901, 14.582], [3.476, 4.762, 10.692], [2.485, 6.488, 13.328], [7.647, 5.148, 17.787], [3.9, 6.907, 16.27], [9.147, 3.794, 18.458], [2.582, 5.692, 15.352], [6.635, 10.044, 15.886], [0.395, 3.875, 14.947], [7.417, 7.688, 18.301], [10.27, 1.658, 13.703], [6.637, 4.947, 12.323]]}, "structure_after_r2SCAN": {"cell_angstrom": [10.5, 10.5, 29.0], "elements": "O O O Si O Si O Si O O O Si Si O Si O Si O O Si O O O Si Si O O O Si Si O Si O Si O Si O Si O Si O O Si O Si O O O O Si O O O O O O O O O O Si O Si O Si O O O O O Si O O O O O Hf O Hf Hf Hf Hf O O O O Hf O O Hf O O Hf O O Hf O O Hf O O O Hf O O O O Hf O Hf Hf O O O Hf O Hf O Hf O Hf O O Hf O O O O O O O O O O Hf Hf O Hf O Hf O O Hf O O O O O O O O Sn Sn O O Sn Sn Sc O Sc Sn O Sn O O O O", "tags": "00010110010111000001011011011100011010101001101101001010110000110101000111112111221121212222221222112111212122122211121211122221211211212212211211111111111111111111111", "positions_angstrom": [[5.747, 2.725, 7.533], [1.735, 3.892, 5.565], [0.318, 4.396, 7.711], [6.036, 3.402, 9.014], [6.294, 5.914, 7.394], [5.798, 3.224, 11.937], [1.841, 3.917, 9.776], [0.259, 4.372, 6.084], [9.318, 0.576, 5.303], [8.776, 6.088, 12.271], [5.131, 6.697, 5.298], [9.611, 9.631, 10.506], [0.69, 4.896, 9.192], [3.415, 6.134, 11.77], [8.843, 1.992, 5.963], [10.344, 5.91, 5.681], [7.461, 5.685, 8.496], [9.013, 8.357, 5.943], [1.593, 8.544, 7.667], [6.837, 8.054, 10.404], [6.5, 4.325, 5.342], [5.561, 8.814, 9.768], [0.427, 6.796, 14.444], [5.953, 2.95, 5.944], [1.493, 7.992, 9.172], [6.582, 7.55, 11.939], [3.918, 0.04, 8.53], [9.874, 4.857, 10.162], [9.858, 4.902, 11.794], [4.193, 8.937, 8.903], [9.634, 3.344, 5.473], [9.035, 6.769, 6.145], [1.346, 0.962, 8.336], [9.511, 2.818, 13.939], [4.188, 3.331, 11.948], [6.416, 5.857, 5.764], [0.23, 8.613, 9.935], [2.049, 9.017, 6.184], [9.582, 9.378, 14.537], [10.226, 0.905, 8.366], [7.147, 6.605, 9.756], [4.352, 7.884, 7.636], [3.193, 3.701, 6.293], [1.345, 6.388, 9.152], [7.152, 6.161, 12.581], [0.735, 9.336, 5.327], [2.928, 8.432, 9.808], [6.222, 2.622, 10.454], [9.304, 1.963, 7.532], [6.728, 2.033, 14.66], [8.743, 6.346, 7.718], [9.842, 10.011, 7.64], [9.296, 3.545, 12.494], [4.4, 3.028, 5.38], [8.117, 9.034, 10.29], [3.531, 5.275, 6.774], [4.853, 4.478, 9.282], [5.664, 2.543, 15.761], [7.236, 1.981, 5.628], [2.794, 10.474, 6.292], [9.833, 9.723, 6.039], [7.792, 6.409, 5.19], [-0.086, -0.217, 13.486], [8.112, 2.905, 14.785], [3.943, 6.858, 6.4], [9.741, 0.638, 9.887], [7.516, 4.09, 8.812], [0.828, 5.21, 12.288], [2.828, 7.73, 5.587], [3.059, 2.506, 7.415], [2.815, 0.906, 7.645], [6.25, 2.227, 13.116], [5.232, 1.83, 20.092], [2.15, 8.295, 16.38], [3.513, 1.994, 18.033], [3.534, 7.047, 18.183], [0.009, 4.723, 23.297], [4.545, -0.339, 15.239], [0.079, 5.841, 19.575], [-0.031, 0.513, 19.579], [1.76, 7.387, 22.192], [7.008, 4.724, 23.297], [-0.036, 2.047, 18.119], [3.483, 7.468, 14.266], [7.01, 5.976, 21.713], [3.572, 9.602, 18.178], [8.758, 7.387, 22.195], [5.348, 4.583, 19.372], [7.007, 3.252, 21.909], [5.256, 2.136, 22.199], [0.008, 8.502, 21.909], [8.757, 3.576, 23.724], [7.01, -0.529, 23.303], [7.006, 0.725, 21.721], [8.977, 5.879, 15.925], [0.009, -0.53, 23.303], [5.263, 8.824, 23.724], [1.759, 3.574, 23.726], [2.894, 9.22, 14.833], [3.295, 4.463, 17.828], [7.011, 8.505, 21.906], [1.734, 7.159, 20.014], [7.054, 5.653, 19.648], [8.875, 4.607, 19.713], [5.254, 0.768, 23.675], [8.632, -0.606, 19.675], [1.757, 6.016, 23.664], [8.818, 8.441, 18.306], [5.258, 6.019, 23.667], [3.507, 4.723, 23.295], [6.95, 6.187, 16.345], [3.505, 3.25, 21.907], [8.756, 8.822, 23.727], [8.76, 0.766, 23.675], [1.732, 8.506, 18.36], [8.82, 7.162, 20.022], [5.167, 8.389, 18.551], [1.756, 0.764, 23.678], [5.21, 3.404, 17.494], [5.256, 3.578, 23.721], [3.561, 0.591, 19.593], [5.266, 7.034, 20.095], [1.752, 1.893, 20.024], [1.756, 2.133, 22.202], [0.008, 5.975, 21.712], [3.509, 5.976, 21.711], [1.761, 8.821, 23.722], [6.719, 9.764, 17.869], [8.761, 6.017, 23.669], [6.982, 2.09, 18.13], [1.724, -0.553, 19.815], [0.008, 0.723, 21.72], [-0.017, 9.657, 18.012], [5.414, 7.799, 16.413], [8.756, 2.135, 22.2], [3.55, 5.624, 19.6], [3.506, 0.724, 21.72], [5.261, 7.387, 22.192], [7.205, 6.597, 14.192], [3.511, -0.529, 23.302], [3.513, 8.503, 21.908], [8.734, 1.876, 20.054], [6.884, 0.635, 19.596], [0.008, 3.25, 21.91], [1.736, 4.61, 19.878], [5.303, -0.678, 19.966], [9.919, 9.724, 12.065], [-0.018, 7.173, 18.044], [1.501, 10.083, 13.722], [0.32, 4.54, 17.702], [7.213, 0.498, 14.898], [0.383, 5.205, 15.777], [1.808, 3.166, 18.406], [7.974, 8.247, 16.184], [5.242, 5.168, 16.312], [9.112, 7.505, 14.617], [3.437, 4.601, 10.641], [2.225, 6.12, 13.319], [7.33, 4.546, 17.66], [3.628, 6.47, 16.157], [8.718, 3.119, 18.357], [2.314, 5.254, 15.279], [6.322, 9.583, 15.866], [0.119, 3.508, 14.87], [7.04, 7.08, 18.236], [9.974, 1.312, 13.66], [6.433, 4.757, 12.228]]}, "run_times": ["melt and quench of 2 cells with the learned potential PET-MAD, 64 runs (167 atoms): 2,119 to 5,516 s each on 4 vCPUs (AMD EPYC, Intel Xeon).", "r²SCAN relaxation, 127 runs (167 atoms): 116 to 1,240 s each on 16 vCPUs (AMD EPYC, Intel Xeon).", "HSE06 single point, 4 runs (167 atoms): 439 to 842 s each on 16 vCPUs (AMD EPYC, Intel Xeon)."]}